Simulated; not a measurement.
{"formula": "Sn2P2O7", "space_group": "C2/c", "property": "effective masses", "method": {"name": "r²SCAN+rVV10 without spin–orbit coupling or phonons, as the bare bands' conductivity masses, averaged over each edge's carriers at 300 K", "program": "The DFT code and BoltzTraP2 26.3.1", "known_error": "In our tests against HSE06 with spin–orbit coupling, r²SCAN's mean masses were 8% off for the electrons of 12 semiconductors and 13% off for the holes of nine, which were mostly too light."}, "notes": ["The layers lie in the ab plane.", "A carrier's mass is the harmonic mean over directions.", "The distance to the next band is the least at one k-point, among the states within 0.1 eV of the edge.", "Spin–orbit coupling on its heavy atoms can change the masses markedly.", "Coordinates of k are in the reciprocal axes of the conventional cell.", "The remaining notes are on the crystal's structure and ground state.", "The gap in r²SCAN+rVV10 is typically 20 to 30% too narrow, by our tests."], "caution": "Some of these results are doubtful; see the notes after them.", "values": {"electron_mass_mₑ": 2.4, "electron_masses_by_direction_mₑ": {"along a": 1.6, "along b": 2.7, "normal to the ab plane": 4.1}, "electron_mass_within_layers_mₑ": 2.0, "electron_density_of_states_mass_mₑ": 6.3, "effective_density_of_conduction_states_at_300_K_per_cm3": 4e+20, "conduction_bottom_at": "near k = (0.67, 0.17, 0.33)", "distance_to_the_next_conduction_band_eV": 0.0, "hole_mass_mₑ": 0.75, "hole_masses_by_direction_mₑ": {"at 5° from a": 0.55, "along b": 0.61, "at 5° from the normal to the ab plane": 1.8}, "hole_mass_within_layers_mₑ": 0.58, "hole_density_of_states_mass_mₑ": 0.78, "effective_density_of_valence_states_at_300_K_per_cm3": 1.7e+19, "valence_top_at": "Γ", "distance_to_the_next_valence_band_eV": 0.14}, "structure": {"cell": {"a": 6.868, "b": 8.157, "c": 11.715, "beta": 96.61}, "sites": [["Sn", "8f", 0.0372, 0.1916, 0.0529], ["P", "8f", 0.1877, 0.443, 0.7089], ["O", "4e", 0, 0.6503, 0.25], ["O", "8f", 0.1143, 0.3957, 0.1568], ["O", "8f", 0.1675, 0.0354, 0.1846], ["O", "8f", 0.238, 0.17, 0.3809]], "relaxed_in": "r²SCAN+rVV10", "starting_structure": "a calculated one from the Alexandria database"}, "ground_state": {"method": "r²SCAN+rVV10", "program": "dft", "energy_above_hull_meV_per_atom": 41, "magnetic_order": "none"}, "notes_on_the_results": {"notes": ["HSE06 puts the conduction bottom at Γ, so the electrons' masses may differ from these.", "With spin–orbit coupling the conduction bottom is at Γ, so the electrons' masses may differ from these.", "The remaining notes are on the crystal's structure and ground state.", "The crystal lies 41 meV per atom above another structure of this formula, a measured one (COD 4000542) in space group P-1."]}, "run_times": {"this_property": ["r²SCAN+rVV10 single point with band energies, 6 runs (22 atoms, 30 k-points): from 19 s (bands at 57 k-points) to 62 s (bands at 288 k-points) on 16 vCPUs (Intel Xeon), summing to 3.9 min.", "r²SCAN+rVV10 single point with band energies (22 atoms, 30 k-points, bands at 1 k-point): 8 s on 4 vCPUs (Intel Xeon).", "BoltzTraP2, band interpolation and Boltzmann transport (22 atoms, 4 bands, 732 irreducible k-points): 25 s on 4 vCPUs (AMD EPYC).", "Together these used 64 vCPU-minutes."]}}